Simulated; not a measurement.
{"formula": "LuYO2(O2)", "space_group": "Cm", "property": "point defect", "of": {"defect": "N on O's site", "site": ["O", "2a", 0.5872, 0, 0.7842]}, "method": {"name": "HSE06 supercell at one k-point, with the atoms held where r²SCAN left them after a search in PBEsol, and corrected for its size", "program": "VASP 6.6.1, with our DFT code for the band gap and the permittivities, and pydefect 0.10.1 for the correction"}, "notes": ["Each charge's spin was chosen at a k-point that splits degenerate levels, and in PBEsol unless another came close there, so a higher one may be the true one. Only the nearest neighbours are listed, so longer bonds may be left out.", "The remaining notes are on the crystal's structure and ground state.", "The gap in r²SCAN is typically 20 to 30% too narrow, by our tests."], "caution": "Some of these results are doubtful; see the notes after them.", "values": {"host_band_gap_eV": 5.85, "stable_charges": [3, 2, 1, 0, -1], "transition_levels": [{"charges": "+3/+2", "above_valence_band_eV": 0.44, "below_conduction_band_eV": 5.41}, {"charges": "+2/+1", "above_valence_band_eV": 0.73, "below_conduction_band_eV": 5.12}, {"charges": "+1/0", "above_valence_band_eV": 2.11, "below_conduction_band_eV": 3.75}, {"charges": "0/-1", "above_valence_band_eV": 2.68, "below_conduction_band_eV": 3.18}]}, "structure": {"cell": {"a": 6.77, "b": 3.65, "c": 6.103, "beta": 96.04}, "sites": [["Lu", "2a", 0, 0, 0], ["Y", "2a", 0.3635, 0, 0.457], ["O", "2a", 0.0346, 0, 0.3693], ["O", "2a", 0.327, 0, 0.0773], ["O", "2a", 0.5872, 0, 0.7842], ["O", "2a", 0.7745, 0, 0.6817]], "relaxed_in": "r²SCAN", "starting_structure": "a calculated one from the Alexandria database"}, "ground_state": {"method": "r²SCAN", "program": "our DFT code", "energy_above_hull_meV_per_atom": 17, "magnetic_order": "none"}, "notes_on_the_results": {"notes": ["Charges from +3 to −1 were calculated, in a supercell of 66 atoms whose images lie 9.5 Å apart. There, at one mean-value k-point, away from Γ, VASP relaxed 19 defect structures with PBEsol, and then, with r²SCAN, the best at each charge that the defect held. A relaxation stops, often at its first step in the second functional, once it is predicted to gain under 4 meV more in the first or 8 meV in the second, and that gain is counted. One that runs out of steps may have up to 50 meV left. The size correction (after Kumagai and Oba) uses a static permittivity of 10.4 to 11.6 by axis. Of three sites it is on the one that is lowest at a charge of −1, by 0.02 and 1.69 eV in PBEsol. Its other charges were started only there, and on another site its levels may differ. Of the four sites that O has, only three were calculated.", "VASP then ran HSE06 on five of the defect's structures and on the perfect cell, with the atoms held. Those are the states that were stable in r²SCAN or might become so, and the hybrid hasn't tested any other charge. The valence-band top is the perfect cell's highest level, moved by r²SCAN's step from its k-point to the true top, and the gap of 5.9 eV is HSE06's by our DFT code.", "As the Fermi level rises through the gap, the defect's charge goes from +3 to +2, then +1, then 0, then −1. (+3/+2) lies 0.44 eV above the valence-band top and 5.41 eV below the conduction-band bottom. (+2/+1) lies 0.73 eV above the valence-band top and 5.12 eV below the conduction-band bottom. (+1/0) lies 2.11 eV above the valence-band top and 3.75 eV below the conduction-band bottom. (0/−1) lies 2.68 eV above the valence-band top and 3.18 eV below the conduction-band bottom.", "Counting from the valence-band top, the study from r²SCAN's energies, in the same gap, has (+3/+1) at 0.55 eV; (+1/0) at 2.13 eV; (0/−1) at 2.65 eV.", "At a charge of −1, it has 1 O at 1.50 Å, where O had 1 O at 1.47 Å. At a charge of 0, with one unpaired electron and 61% of the atoms' spin on one N, it has 1 O at 1.37 Å, where O had 1 O at 1.47 Å. At a charge of +1, with two unpaired electrons and 86% of the atoms' spin on one N and one O, it has 1 O at 1.27 Å, where O had 1 O at 1.47 Å. At a charge of +2, with one unpaired electron and 57% of the atoms' spin on one N, it has 2 O at 1.34 to 1.40 Å, where O had 1 O at 1.47 Å, and lies 0.6 Å off the site, and one O atom has moved 1.0 Å towards the defect's site. At a charge of +3, it has 2 O at 1.27 to 1.30 Å, where O had 1 O at 1.47 Å, and lies 0.6 Å off the site, and one O atom has moved 1.2 Å towards the defect's site.", "At a charge of +3, HSE06 leaves a force of 1.9 eV/Å, net of any in the perfect cell, on an atom, so that state might gain up to some tenths of an eV by relaxing.", "In the study in r²SCAN, the last hole at a charge of +3 and +2 is bound hardly more deeply, if at all, than one that traps itself in the perfect crystal, which gains 0.72 eV with its self-interaction avoided. So it may belong or pass to the host, and those charges may not be stable. HSE06 often makes so wide a gap too narrow, by a few tenths of an eV or, in the widest, by over 2 eV, so levels may lie further from one edge or both than is given, and one just inside the true gap may be missed."], "on_the_method": {"known_error": "Only two deep acceptors' levels were checked, which were 0.06 and 0.13 eV deeper than measured."}}, "run_times": {"this_property": ["Our DFT code, r²SCAN single point (6 atoms, 128 k-points): 10 s on 4 vCPUs (Intel Xeon Platinum 8488C).", "Our DFT code, HSE06 single point with band energies (6 atoms, 75 k-points, bands at 8 k-points): 32 s on 16 vCPUs (AMD EPYC).", "Our DFT code, r²SCAN single point with band energies (6 atoms, 256 k-points, bands at 4 k-points): 7 s on 4 vCPUs (Intel Xeon 6975P-C).", "Our DFT code, r²SCAN DFPT Γ-point phonons, permittivity and Born charges with their ground state (6 atoms, 128 k-points, further k-points of its own for the field's response): 22 s on 4 vCPUs (Intel Xeon 6975P-C).", "pydefect, finite-size charge corrections, 24 runs: 2 to 3 s each on 4 vCPUs, summing to 58 s.", "Its runs, timed or not, include those on the perfect crystal, and the semilocal search for the defect's structures."]}}